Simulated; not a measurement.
{"formula": "Y6CuAu5", "space_group": "Cmmm", "property": "Bader charges", "method": {"name": "r²SCAN, with Bader's analysis of the density", "program": "our DFT code", "known_error": "In our tests on over 100 crystals, our DFT code's and VASP's mean charges of an element differed by 0.01 e in the median, and by about 0.3 e at most, in perchlorates, where our DFT code's match a calculation with all the electrons."}, "notes": ["Sites are numbered by element in the order of the structure's list, and are given only where an element's atoms differ by 0.05 e or more.", "A Bader charge is not an oxidation state: in a salt it's usually smaller, and in an alloy it also counts how the atoms share the space.", "Our own script averages the atoms' charges, and gives any maximum of the density on a bond between two like atoms of a non-metal or metalloid to those atoms.", "Electrons between the atoms, as in an electride, count as an atom's unless the density has a maximum there.", "The values leave out spin–orbit coupling."], "structure": {"cell": {"a": 5.038, "b": 15.15, "c": 7.143}, "sites": [["Y", "4k", 0, 0, 0.249], ["Y", "8n", 0, 0.3345, 0.2478], ["Cu", "2b", 0.5, 0, 0], ["Au", "2c", 0.5, 0, 0.5], ["Au", "4i", 0, 0.1605, 0], ["Au", "4j", 0, 0.1698, 0.5]], "relaxed_in": "r²SCAN", "starting_structure": "a calculated one from the Alexandria database"}, "values": {"mean_charges_e": {"Y": 1.7, "Cu": -1.21, "Au": -1.8}, "charges_of_unlike_sites_e": {"Au1": -1.86, "Au2": -1.87, "Au3": -1.7}, "mean_basin_volumes_Å3": {"Y": 15.8, "Cu": 24.0, "Au": 30.8}}, "ground_state": {"method": "r²SCAN", "program": "our DFT code", "energy_above_hull_meV_per_atom": 37, "magnetic_order": "none"}, "run_times": {"this_property": ["Our DFT code, r²SCAN single point with Bader charges (12 atoms, 320 k-points): 13 s on 16 vCPUs (AMD EPYC)."]}}